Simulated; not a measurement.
{"property": "migration barrier of a dopant or an impurity", "host": "YOF", "host_structure": "rhombohedral", "guest": "Zr", "defect": "interstitial Zr", "charge": 2, "unpaired_electrons": 2, "choice_of_charge": "A rough first look in r²SCAN tried the charges +4, +3 and +2. This one was taken as the lowest of those over part of the gap. It needn't be the stable one at a given Fermi level.", "definition": "The highest point of the lowest path that was found on which the guest can travel without end in at least one direction, counted from the defect's lowest form (a form is a relaxed local minimum), at a fixed charge and spin. As for diffusion in equilibrium, the path needn't pass through that form, though a guest that starts there has to get out of it first. The guest may take a host atom's site while that atom stays beside it (within 3.3 Å for the lowest form, unless the path has a lower one, and about 4.7 Å on the way, or 0.3 Å more in the larger cell). It leaves out the energy to form the defect, and any trapping at others.", "method": "Plane-wave PAW DFT in our DFT code, on the host's r²SCAN lattice, with the supercell fixed and all atoms free. Forms were relaxed from many starts and joined by climbing-image elastic bands, in r²SCAN at 420 eV, in 96 sites with one mean-value k-point. The search then went on from its low forms and hops in 288 sites with the Γ point. In all it took 283 relaxations and 205 bands in r²SCAN. r²SCAN's barrier is from single points on the deciding structures, at 520 eV with one mean-value k-point. HSE06's adds to each of those the change from r²SCAN to HSE06 in the 96-site cell, where both relaxed the forms and the bands. HSE06 had no search of its own. The number of unpaired electrons was held, and a path on which it changes could be lower. A charged cell has a uniform background, and no correction, which would nearly cancel in a barrier. There is no zero-point, thermal, spin–orbit or added dispersion term.", "known_errors": "Against measured barriers of interstitials, r²SCAN missed 13 in covalent semiconductors, mostly silicon, by 0.11 eV on average (at worst 0.75 too low); 5 of H, Li and He in TiO₂, SnO₂ and In₂O₃ by 0.42 eV on average (at worst 1.15 too low); and 10 loosely measured ones, most in nitrides, by 0.43 eV on average (at worst 1.15 too low). HSE06 did about as well. None was of a halogen or in HfO₂, ZrO₂ or Al₂O₃, and a measured barrier can include trapping or be along a harder direction. The search can miss a lower form or path. A second one, with other random starts and twice the effort, moved 3 of 97 barriers by over 0.1 eV. VASP, on the same structures, came within 0.02 eV of 18 r²SCAN barriers of closed-shell defects in hosts with a gap, on average, and 0.11 at worst.", "doubts": ["Some of these results are doubtful; see the notes after them."], "migration_barrier_eV": {"r2SCAN": 4.62, "HSE06": 4.62}, "r2SCAN_barrier_is_for_travel": "within the (0 0 1) plane", "directions": {"about": "These are r²SCAN's as relaxed, and those by extent count from form A. Directions and planes are in the conventional cell, and stand for their equivalents, which together may span more dimensions than one path does. All but the lowest had a lighter search, and so are upper bounds.", "r2SCAN_barriers_by_extent_of_travel_eV": {"within the (0 0 1) plane": 4.63, "in all three dimensions": 5.07}}, "path": {"about": "Structures and energies here are r²SCAN's as relaxed, before the final single points, and energies count from form A. A letter stands for all of a form's copies by symmetry, and a hop may be taken either way. Up to five of the lowest forms are listed, with those on the path. Other atoms than those named may lie well off their sites.", "forms": {"A": {"r2SCAN_energy_eV": 0.0, "is": "Zr between the sites. Nearest to the guest are 2 O at 2.24 Å and 6 F at 2.25 Å."}, "B": {"r2SCAN_energy_eV": 0.14, "is": "Zr between the sites. Nearest to the guest are 6 O at 2.29 Å, 2 F at 2.36 Å and 6 Y at 2.85 to 2.86 Å."}, "C": {"r2SCAN_energy_eV": 1.13, "is": "Zr on a site of Y, with a displaced Y atom 3.0 Å from it. Nearest to the guest are 4 O at 2.06 to 2.23 Å and 1 F at 2.34 Å."}, "D": {"r2SCAN_energy_eV": 1.92, "is": "Zr on a site of Y, with a displaced Y atom 2.8 Å from it. Nearest to the guest are 4 O at 2.05 to 2.28 Å and 3 F at 2.26 to 2.30 Å."}, "E": {"r2SCAN_energy_eV": 4.09, "is": "Zr 0.5 Å from a site of F, with a displaced F atom 2.2 Å from it. Nearest to the guest are 4 F at 2.24 to 2.25 Å, 3 O at 2.28 to 2.29 Å and 3 Y at 2.72 to 2.73 Å."}}, "hops": [{"hop": 1, "between": ["B", "B"], "largest_moves": "Zr by 3.8 Å", "r2SCAN_energies_along_it_eV": [0.14, 0.69, 2.16, 3.83, 4.36, 4.63, 4.36, 3.89, 2.43, 0.67, 0.14], "is_the_highest": true, "its_moments_or_occupations_change_on_the_way": true}], "a_sequence_of_hops_that_repeats": [1], "at_the_highest_saddle": "Nearest to the guest are 2 O at 1.97 Å, 2 O at 2.31 Å and 2 F at 2.39 Å.", "r2SCAN_top_of_the_lowest_path_found_that_passes_through_A_as_relaxed_eV": 5.07}, "other_spins_with_energies_over_this_lowest_form": [{"unpaired_electrons": 0, "is_a_closed_shell": true, "lowest_form_eV": {"r2SCAN": 0.91, "HSE06": 0.75}, "top_of_its_path_eV": {"r2SCAN": 4.44, "HSE06": 4.43}}], "r2SCAN_as_relaxed_by_sites_in_the_supercell_eV": {"96": 4.53, "288": 4.63, "96, for the larger cell's form and saddle": 4.53}, "structures": {"about": "The cells are the host's r²SCAN ones. The atoms are those within 4.5 Å of the guest, in Å from it, as r²SCAN relaxed them. The saddle needn't lie beside the lowest form.", "space_group": "R-3m (166)", "conventional_cell_ang": [[3.796, 0.0, 0.0], [-1.898, 3.288, 0.0], [0.0, 0.0, 18.905]], "supercell_ang": [[15.185, 0.0, 0.0], [7.593, 13.151, 0.0], [0.0, 0.0, 18.905]], "lowest_form": ["Zr 0.00 0.00 0.00", "O 0.00 0.00 2.24", "O 0.00 0.00 -2.24", "F 1.86 -1.07 0.67", "F 1.86 1.07 -0.67", "F -1.86 1.07 -0.67", "F 0.00 -2.14 -0.67", "F 0.00 2.14 0.67", "F -1.86 -1.07 0.67", "Y -2.03 1.18 1.88", "Y -2.03 -1.17 -1.88", "Y 0.00 -2.35 1.88", "Y 2.04 1.17 1.88", "Y 0.00 2.35 -1.88", "Y 2.03 -1.17 -1.88", "F 3.78 -2.18 -0.69", "F 0.00 4.36 -0.69", "F 3.78 2.18 0.69", "F 0.00 -4.36 0.69", "F -3.78 -2.18 -0.69", "F -3.78 2.18 0.69", "O -1.92 -3.30 2.33", "O 1.90 -3.32 -2.33", "O -3.82 0.01 -2.33", "O -3.82 -0.01 2.33", "O -1.90 -3.32 -2.33", "O -1.92 3.30 -2.33", "O 1.92 -3.30 2.33", "O -1.90 3.32 2.33", "O 3.82 -0.01 2.33", "O 1.90 3.32 2.33", "O 3.82 0.01 -2.33", "O 1.92 3.30 -2.33"], "highest_saddle": ["Zr 0.00 0.00 0.00", "O 0.00 -0.45 1.91", "O 0.00 1.97 -0.03", "O -1.50 -1.72 -0.36", "O 1.50 -1.72 -0.36", "F -1.39 0.38 -1.91", "F 1.39 0.38 -1.91", "Y 0.00 -1.51 -2.06", "Y 0.00 1.89 2.32", "Y -1.91 -1.72 2.16", "Y 1.91 -1.72 2.16", "Y -1.92 2.85 -0.77", "Y 1.92 2.85 -0.77", "O -1.93 2.81 1.57", "O 1.93 2.81 1.57", "F 1.95 0.61 3.17", "F -1.95 0.61 3.17", "Y 3.74 -0.58 -0.80", "Y -3.75 -0.58 -0.80", "F 0.00 -0.55 -3.93", "O 3.70 -0.63 1.43", "O -3.70 -0.63 1.43", "O 3.72 1.61 -0.28", "O -3.72 1.61 -0.28", "F 0.00 -3.62 -2.05", "F 0.00 -2.82 3.10", "F 0.00 3.86 -1.87", "Y 1.90 -4.00 -0.71", "Y -1.90 -4.00 -0.71"]}, "notes_on_the_results": {"doubts": ["In r²SCAN the search met a form with two or more host atoms on other elements' sites, 4.4 eV under the path's top. It doesn't follow such forms, and a path through them could be lower.", "If the spin changes on the way, to 0 unpaired electrons, the barrier in r²SCAN could be as low as 4.44 eV. The crossing between the spins wasn't calculated.", "If the spin changes on the way, to 0 unpaired electrons, the barrier in HSE06 could be as low as 4.43 eV. The crossing between the spins wasn't calculated."]}, "warnings_in_any_run_including_those_set_aside": {"cutoff_below_recommended": "The cutoff of 420 eV is below the recommended 500 eV.", "changed_orbitals": "An atom's p, d or f electrons moved to other orbitals or atoms between two SCF runs.", "changed_spin": "The magnetic moment of an atom or the cell changed by 1.1 Bohr magnetons between two SCF runs.", "neb_electronic_states": "The barrier may be based on energies from two different electronic states.", "neb_end_point": "The first end point is at least 0.050 eV higher than another geometry on the same side of the energy maximum, so the barrier from this end point is underestimated.", "excitonic_instability": "This calculation may have missed a lower-energy state that has a band gap or unpaired electrons.", "lost_moment": "An atom or the cell lost its initial magnetic moment."}, "run_times": ["a first look at one charge, with several r²SCAN relaxations side by side, in our DFT code (97 atoms): 426 s on 16 vCPUs (AMD EPYC).", "a stretch of the search, which is many r²SCAN relaxations and elastic bands, in our DFT code, 13 runs (97 to 289 atoms): 441 to 9,341 s each on 16 vCPUs (AMD EPYC).", "r²SCAN single point, in our DFT code, 6 runs (97 atoms): 12 to 25 s each on 16 vCPUs (AMD EPYC).", "a stretch of the search, which is many r²SCAN relaxations and elastic bands, in our DFT code, 4 runs (289 atoms): 1,317 to 7,384 s each on 32 vCPUs (AMD EPYC).", "r²SCAN single point, at the higher cutoff and on the finer mesh, in our DFT code, 8 runs (289 atoms): 110 to 341 s each on 16 vCPUs (AMD EPYC, Intel Xeon).", "relaxations in r²SCAN and then in HSE06, in our DFT code, 4 runs (97 atoms): 160 to 238 s each on 16 vCPUs (AMD EPYC).", "elastic bands in r²SCAN and then in HSE06, with their ends' relaxations, in our DFT code, 4 runs (97 atoms): 862 to 2,287 s each on 16 vCPUs (AMD EPYC).", "HSE06 single point, in our DFT code, 2 runs (97 atoms): 91 to 195 s each on 16 vCPUs (AMD EPYC).", "r²SCAN single points that test a closed shell against spin-polarised states, in our DFT code (289 atoms): 682 s on 16 vCPUs (AMD EPYC).", "r²SCAN and HSE06 single points that test a closed shell against spin-polarised states, in our DFT code, 2 runs (97 atoms): 715 to 937 s each on 16 vCPUs (AMD EPYC)."]}